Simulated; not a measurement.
{"formula": "Y6As3P2Te", "space_group": "C2/m", "property": "orbital make-up of the electronic states", "method": {"name": "r²SCAN, with Löwdin's projections of the states", "program": "our DFT code", "known_error": "In our tests on 61 crystals, our DFT code and VASP agreed within 0.05 eV on a centre and 1 point on a share nine times in ten, but another choice of orbitals often changes a share by 10 to 60% of itself, and typically moves a centre by 0.1 eV, or by 0.3 for an early metal's d and 0.7 for a metal's p."}, "notes": ["Our DFT code projects the states on free atoms' orbitals, made orthogonal by Löwdin's method, and our own script averages over energy, so counts and shares are approximate.", "A shell's centre is the mean energy of the middle 80% of its filled states, over all its element's atoms, and its marks are the means around their 10% and 90% points. Its count includes its share of the bonds, so a formally empty shell has one too.", "Energies are from the Fermi level, and states are counted down to −17 eV. A shell may have gaps between its marks, so its centre is a mean and needn't be a level. Weight in a distant band can pull a mark far out, and the centre too.", "Densities of states are of both spins, and are converged to about 5%, except beside narrow peaks and in dips. Those at the Fermi level are averaged over about 0.1 eV, so beside a steep edge they take in its tail.", "The rest of the states lies in shells that aren't named, such as most elements' outer s, or in no orbital, as between the atoms. Most metals' empty p shells aren't projected on, so their neighbours' counts and shares take in part of that weight.", "The d shell of Y is wide enough to take in part of the neighbours' states, so its weight in the filled states and at the Fermi level can be too high.", "These states are calculated without spin–orbit coupling, which would split Te 5p."], "values": {"filled_shells": {"Y 4d": {"electrons_per_atom": 2.0, "centre_eV": null, "lower_mark_eV": null, "upper_mark_eV": -1.4}, "As 4s": {"electrons_per_atom": 1.5, "centre_eV": -10.96, "lower_mark_eV": -11.4, "upper_mark_eV": -10.3}, "As 4p": {"electrons_per_atom": 4.0, "centre_eV": -2.84, "lower_mark_eV": -4.2, "upper_mark_eV": -1.8}, "P 3p": {"electrons_per_atom": 4.0, "centre_eV": -2.89, "lower_mark_eV": -4.2, "upper_mark_eV": -1.9}, "Te 5s": {"electrons_per_atom": 1.6, "centre_eV": -12.55, "lower_mark_eV": -12.8, "upper_mark_eV": -11.7}, "Te 5p": {"electrons_per_atom": 4.5, "centre_eV": -4.15, "lower_mark_eV": -5.1, "upper_mark_eV": -2.5}}, "states_at_the_fermi_level_per_eV_per_atom": 0.17, "mean_states_per_eV_per_atom_in_ranges_from_the_fermi_level": {"−1.5 to 0 eV": 0.1, "−0.3 to 0 eV": 0.15, "0 to 0.3 eV": 0.23, "0 to 1.5 eV": 0.35}, "shares_at_the_fermi_level_percent": {"Y 4d": 81, "As 4p": 8, "P 3p": 5, "Te 5p": 2, "the rest": 4}, "states_at_the_fermi_level_per_eV_per_atom_of_its_element": {"Y 4d": 0.27, "As 4s": 0.001, "As 4p": 0.051, "P 3p": 0.046, "Te 5s": 0.001, "Te 5p": 0.05}}, "structure": {"cell": {"a": 17.948, "b": 4.119, "c": 8.273, "beta": 103.12}, "sites": [["Y", "4i", 0.1695, 0, 0.0802], ["Y", "4i", 0.1748, 0, 0.5939], ["Y", "4i", 0.4966, 0, 0.2296], ["As", "2a", 0, 0, 0], ["As", "4i", 0.3365, 0, 0.6672], ["P", "4i", 0.3327, 0, 0.1658], ["Te", "2c", 0, 0, 0.5]], "relaxed_in": "r²SCAN", "starting_structure": "a calculated one from the Alexandria database"}, "ground_state": {"method": "r²SCAN", "program": "our DFT code", "energy_above_hull_meV_per_atom": 22, "magnetic_order": "none"}, "notes_on_the_results": {"notes": ["Part of Y 4d lies far down, among the s bands, which pull its lower mark down to −9.3 eV, and can pull its centre too, which comes out at −3.43 eV, so neither is given as a value.", "Within 1.5 eV of the Fermi level the density of states, per eV and atom and averaged over about 0.1 eV, is highest (0.56) at the upper end of that range. Within 1.5 eV of the Fermi level it is lowest (0.052) at −0.85 eV."]}, "run_times": {"this_property": ["Our DFT code, r²SCAN single point with density of states (12 atoms, 405 k-points, 2,048-point k-mesh for the density of states): 1.7 min on 16 vCPUs (Intel Xeon)."]}}